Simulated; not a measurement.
{"material": "amorphous Si₇₆H₂₄ at 2.041 g/cm³", "nominal_atomic_percent": {"H": 24.0, "Si": 76.0}, "how_its_cells_were_made": "Learned potentials (NEPs) cooled 6 melts of about 118 atoms (starting temperature 1900 to 2300 K) at 4.5 to 81 K/ps, at the stated density. Of several coolings of each, the amorphous one of lowest energy was annealed by the learned potential PET-MAD. The amorphous ones were 6 from NEP89. VASP, in r²SCAN+rVV10 without spin, then relaxed each glass's atoms at 0 K. Springs hindered gas molecules from forming while it was hot. The density is an input. So fast a quench leaves far more dangling bonds than a real film has, and the composition may really crystallise or unmix.", "cell": "Number 6 of 6. One cell's values scatter about the glass's.", "atoms_in_the_cell": {"H": 28, "Si": 90}, "structure": {"method": "A learned potential's quench, last relaxed in r²SCAN+rVV10 by our DFT code.", "cubic_cell_side_angstrom": 12.764, "positions_angstrom": {"H": [[5.0, 9.95, 7.59], [0.7, 7.86, 2.72], [5.72, 7.68, 7.55], [7.19, 10.51, 6.0], [9.02, 9.46, 4.65], [9.37, 1.65, 3.95], [10.23, 11.75, 8.95], [11.12, 11.49, 6.32], [4.21, 9.74, 5.76], [8.11, 8.94, 10.85], [2.6, 8.31, 7.09], [6.11, 11.7, 9.47], [12.2, 2.13, 6.77], [10.18, 8.65, 9.66], [3.96, 10.55, 1.38], [7.99, 7.1, 9.61], [7.59, 10.88, 11.6], [6.62, 1.74, 8.64], [10.75, 6.13, 8.32], [9.34, 6.92, 5.35], [9.62, 3.69, 0.9], [0.11, 9.31, 10.52], [7.02, 8.39, 4.48], [6.66, 9.21, 9.14], [8.01, 11.01, 8.74], [12.17, 6.43, 10.15], [11.66, 8.49, 6.58], [11.9, 10.86, 8.1]], "Si": [[5.59, 5.23, 5.02], [4.01, 4.79, 10.56], [10.93, 2.98, 0.74], [4.75, 2.18, 6.8], [1.51, 4.59, 1.15], [5.01, 0.15, 2.43], [9.54, 8.6, 11.01], [7.53, 10.32, 1.99], [11.23, 3.18, 9.4], [9.9, 6.54, 12.11], [10.49, 0.73, 1.24], [7.08, 12.24, 3.32], [3.89, 5.9, 3.54], [12.76, 12.43, 11.36], [3.08, 0.14, 5.26], [3.28, 12.41, 12.06], [6.87, 11.94, 5.68], [1.24, 6.66, 12.64], [8.46, 2.73, 6.37], [4.87, 12.6, 6.74], [8.7, 0.37, 6.52], [9.55, 5.62, 4.63], [1.52, 12.35, 9.49], [1.29, 0.65, 0.28], [3.76, 8.58, 10.15], [11.65, 4.99, 7.96], [8.61, 1.2, 2.74], [3.73, 4.35, 1.81], [4.99, 4.84, 12.68], [4.49, 1.17, 10.63], [10.28, 10.06, 4.1], [1.87, 1.86, 8.73], [0.96, 12.24, 5.76], [10.45, 12.19, 5.18], [3.63, 9.14, 0.99], [5.75, 4.91, 8.99], [0.06, 10.1, 11.79], [4.8, 2.46, 2.84], [3.47, 2.39, 4.79], [1.61, 3.74, 5.28], [1.34, 9.05, 0.69], [12.34, 1.58, 8.15], [7.15, 6.15, 10.38], [12.63, 0.01, 2.11], [2.86, 2.83, 10.58], [9.03, 2.98, 10.0], [6.88, 3.48, 0.08], [12.3, 0.67, 4.35], [5.39, 12.5, 0.23], [11.08, 5.97, 2.93], [1.92, 5.99, 4.8], [1.08, 10.13, 4.79], [10.54, 10.2, 12.42], [2.62, 3.74, 7.4], [12.05, 5.94, 11.56], [12.07, 3.58, 11.53], [8.49, 4.66, 11.54], [1.37, 2.88, 12.33], [9.74, 7.26, 1.53], [7.49, 5.18, 3.55], [6.25, 6.78, 12.5], [8.6, 0.78, 10.68], [6.54, 8.52, 3.07], [10.55, 3.99, 5.99], [5.4, 8.82, 8.46], [6.26, 3.0, 5.35], [8.85, 12.24, 8.71], [3.38, 9.67, 4.52], [3.22, 11.65, 3.28], [4.25, 8.14, 3.0], [0.08, 7.12, 3.87], [7.47, 6.79, 1.83], [5.12, 8.73, 12.07], [12.25, 3.02, 4.55], [7.25, 3.09, 8.43], [2.53, 6.83, 6.9], [1.28, 5.56, 8.42], [4.44, 5.45, 7.12], [12.25, 4.03, 2.37], [7.14, 3.08, 2.43], [9.8, 9.62, 1.82], [6.57, 1.38, 11.79], [12.0, 8.83, 5.16], [1.04, 10.74, 2.51], [10.35, 12.5, 11.9], [12.75, 12.05, 7.85], [2.42, 6.55, 10.44], [4.75, 12.19, 9.08], [6.54, 10.53, 12.61], [3.16, 10.9, 10.24]]}}, "density": {"method": "It's an input.", "g_per_cm3": 2.04}, "pressure": {"method": "The static pressure at that density, in r²SCAN+rVV10 by our DFT code.", "known_error": "It was within 1.5 GPa of VASP's in 19 films. It depends on the quench, and isn't a prediction of a deposited film's stress.", "gpa": 0.4}, "thermal_conductivity": {"method": "Calculated by the harmonic theory of Allen and Feldman, in r²SCAN+rVV10 without spin, by our plane-wave PAW DFT code. That relaxed the cell's atoms again at its volume, to 0.003 eV/Å, and found its force constants by perturbation theory, at 500 eV and the k-point (¼, ¼, ¼). They were interpolated to 4×4×4 wavevectors, with the long-ranged forces of the Born charges. A mode's diffusivity sums its couplings to the others by the heat flux, and we gave that sum's delta function a Gaussian's standard deviation of 1.1 meV, which is four spacings of the lower half of the modes. The modes have Bose–Einstein statistics, and the structure is frozen at every temperature. Anharmonicity, the long free paths of sound waves, any electrons' heat and a film's interfaces are left out.", "known_error": "It failed its check, and can read far too low. For 17 films of silicon nitride, silicon and carbon at room temperature, it gave a median 0.7 of the measured value, and 0.4 to 1.0 for eight in ten. It told them apart no better than one constant does. Hydrogenated silicon came out at a third of the measured value, and a bulk diamond-like carbon at under a tenth. Three carbon films read 0.8 to 1.5 at room temperature, and 0.4 to 0.9 at 100 K.", "cautions": ["Some of these results are doubtful; see the notes after them."], "at_300_k_w_per_m_k": 0.57, "along_x_y_and_z_at_300_k_w_per_m_k": [0.621, 0.57, 0.519], "by_temperature_w_per_m_k": {"100 K": 0.357, "150 K": 0.457, "200 K": 0.514, "250 K": 0.548, "300 K": 0.57, "400 K": 0.594, "500 K": 0.607, "600 K": 0.614}, "notes_on_the_results": {"cautions": ["In this cell, halving or doubling the Gaussian changes the value at 100 K by 13%."]}}, "dielectric_response": {"method": "Perturbation theory in r²SCAN+rVV10 by our DFT code, on a shifted 2×2×2 mesh, with the ions' part from the harmonic modes at Γ. One soft mode can dominate that part in a cell.", "known_error": "These weren't checked against measurements, and defect levels in a quenched cell's gap can inflate them. In 16 cells the electronic constant was a median 7% above that of a method in VASP, and the static one 11%.", "electronic_dielectric_constant": 12.5, "static_dielectric_constant": 14.2, "mean_born_charges_e": {"H": -0.63, "Si": 0.2}}, "run_times": ["r²SCAN+rVV10 relaxation, perturbation theory with a field and Allen–Feldman sums in our DFT code (118 atoms): 1,985 s on 16 vCPUs (AMD EPYC)."]}